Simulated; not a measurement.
{"formula": "La4PdS7", "space_group": "C2/m", "property": "electric field gradients and quadrupole couplings", "method": {"name": "r²SCAN", "program": "dft", "known_error": "In our tests on 74 crystals, 83 quadrupole couplings of various elements lay typically 10% from the measured ones, and within 25% four times in five, though small ones can be far off."}, "notes": ["The gradients are for atoms at rest. Vzz is the tensor's principal value of largest size. A coupling is the size of eQVzz/h, for the isotope's tabulated quadrupole moment Q (Stone, IAEA, INDC(NDS)-0833, 2021). A site's number counts its element's sites in the structure's order."], "caution": "Some of these results are doubtful; see the notes after them.", "values": {"sites": {"La1": {"Vzz_1e21_V_per_m2": 6.44, "asymmetry": 0.34, "Vzz_axis": "at 42° to its shortest bond (to S)", "isotope": "139La", "quadrupole_coupling_size_MHz": 32.1, "highest_NQR_line_MHz": 6.79}, "La2": {"Vzz_1e21_V_per_m2": 7.65, "asymmetry": 0.34, "Vzz_axis": "towards a neighbouring S", "isotope": "139La", "quadrupole_coupling_size_MHz": 38.1, "highest_NQR_line_MHz": 8.07}, "Pd": {"Vzz_1e21_V_per_m2": null}, "S1": {"Vzz_1e21_V_per_m2": 15.9, "asymmetry": 0.12, "isotope": "33S", "quadrupole_coupling_size_MHz": 26.7, "highest_NQR_line_MHz": 13.4}, "S2": {"Vzz_1e21_V_per_m2": 9.76, "asymmetry": 0.0, "isotope": "33S", "quadrupole_coupling_size_MHz": 16.4, "highest_NQR_line_MHz": 8.19}, "S3": {"Vzz_1e21_V_per_m2": 0.51, "asymmetry": 0.99, "isotope": "33S", "quadrupole_coupling_size_MHz": 0.854, "highest_NQR_line_MHz": 0.491}, "S4": {"Vzz_1e21_V_per_m2": 2.67, "asymmetry": 0.29, "isotope": "33S", "quadrupole_coupling_size_MHz": 4.48, "highest_NQR_line_MHz": 2.27}}}, "structure": {"cell": {"a": 15.436, "b": 4.731, "c": 10.791, "beta": 130.63}, "sites": [["La", "4i", 0.2747, 0, 0.6708], ["La", "4i", 0.4131, 0, 0.2176], ["Pd", "2a", 0, 0, 0], ["S", "2b", 0, 0.5, 0], ["S", "4i", 0.0719, 0, 0.2707], ["S", "4i", 0.216, 0, 0.8625], ["S", "4i", 0.3632, 0, 0.4455]], "relaxed_in": "r²SCAN", "starting_structure": "a calculated one from the Open Quantum Materials Database"}, "ground_state": {"method": "r²SCAN", "program": "dft", "energy_above_hull_meV_per_atom": 88, "magnetic_order": "none"}, "notes_on_the_results": {"notes": ["In 10²¹ V/m², Vzz comes out as +7.76 (asymmetry 0.99) at Pd. That isn't given as a value, since it's what is left of large parts that cancel, on which our codes have disagreed.", "At S1, S2, S3 and S4, a coarser mesh of k-points may change the gradient by up to a quarter, or by 0.04 × 10²¹ V/m² where it is small.", "Where the asymmetry is near 1, Vzz's sign and axis say little.", "The remaining notes are on the crystal's structure and ground state.", "The ground state's bands, in r²SCAN, touch or overlap only slightly, and that functional can close a real gap."]}, "run_times": {"this_property": ["r²SCAN single point with electric field gradients, 2 runs (12 atoms): 23 s (375 k-points) and 28 s (648 k-points) on 16 vCPUs (AMD EPYC)."]}}